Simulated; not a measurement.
{"formula": "SrMg2V2O8", "space_group": "I4_1cd", "property": "second-order optical susceptibility", "method": {"name": "r²SCAN perturbation theory to third order, for the electrons at low frequency with the ions held", "program": "The DFT code, with our own scripts for the figures over directions", "known_error": "In our tests on 17 crystals with gaps over 1.5 eV in r²SCAN, a main entry was typically 15% from the one measured with infrared light and at worst 3 times it, in NaNO₂, and small entries were far rougher."}, "notes": ["The response has local fields but no excitons, and keeps r²SCAN's own gap, which is about 4.0 eV on its k-mesh, though a mesh can miss the band edges.", "d is half of χ⁽²⁾, in Voigt's notation with x, y and z along a, b and c. Symmetry, and Kleinman's at low frequency, gives the entries that aren't listed, and all change sign in the inverted crystal.", "A powder's d is Kurtz and Perry's root mean square over orientations, which ignores phase matching. The largest d is a size, without its sign.", "Miller's ratio is the powder's d over the cube of the mean linear susceptibility.", "The remaining notes are on the crystal's structure and ground state.", "In our tests on thirteen oxides of pentavalent V, the gap in r²SCAN was from 13% narrower than the measured one to 30% wider, and more often wider."], "structure": {"cell": {"a": 12.23, "c": 8.446}, "sites": [["Sr", "8a", 0, 0, 0], ["Mg", "16b", 0.1662, 0.1688, 0.2825], ["V", "16b", 0.0807, 0.2604, 0.9129], ["O", "16b", 0.001, 0.1723, 0.3165], ["O", "16b", 0.0024, 0.3538, 0.5032], ["O", "16b", 0.157, 0.1821, 0.043], ["O", "16b", 0.16, 0.3305, 0.7763]], "relaxed_in": "r²SCAN", "starting_structure": "a calculated one from the Materials Cloud three-dimensional crystals database, as copied in the data set Massive Atomic Diversity"}, "values": {"powder_d_pm_per_V": 0.3, "largest_d_with_pump_and_harmonic_polarised_alike_pm_per_V": 0.46, "light_polarised_for_that_d": "along c", "d_pm_per_V": {"d33": -0.46, "d31": -0.17}, "refractive_indices_for_light_polarised": {"across c": 1.896, "along c": 1.858}, "miller_ratio_pm_per_V": 0.018}, "ground_state": {"method": "r²SCAN", "program": "dft", "energy_above_hull_meV_per_atom": 0, "magnetic_order": "none"}, "run_times": {"this_property": ["r²SCAN DFPT Raman tensors and χ⁽²⁾ with their ground state (52 atoms, 2×2×2 k-mesh, further k-points of its own for the field's response): 2.1 min on 16 vCPUs (Intel Xeon)."]}}